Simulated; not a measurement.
{"film": "amorphous In–Zn oxide (In:Zn = 1:2)", "defect": "an oxygen vacancy", "method": "Plane-wave PAW DFT in VASP 6.6.1, with the potentials In_d, Ga_d_GW, Zn, O and H, at 450 eV, in a periodic amorphous cell of about 72 metal atoms, made self-consistent at the one k-point (¼, ¼, ¼). Each run begins with a rough one in PBEsol, which in a charged cell gives a BRMIX warning, as it starts from neutral atoms. Every run is a single point at a structure that r²SCAN relaxed in our DFT code, in a cell that a learned potential had quenched. A defect's structure is a minimum from a search about one site. It needn't be the lowest there, nor its charge the stable one. The cell has one defect for about 100 O, and a uniform background cancels any charge. Its O are matched to the perfect film's by the least movement, which also names any vacant site, and a distance from the defect is from the nearest of that site and its H. The O K edge is the absorption of X-rays by one O's 1s electron, in the dipole approximation, as the mean of three polarisations. The cell is made self-consistent, without spin, with a whole 1s electron or half of one taken from that O and from the cell, in the meta-GGA r²SCAN or LAK. With that density held, the empty levels are found at four special k-points. A line's energy is its level, plus the cost in total energy of the whole hole in the same functional, plus one constant for each method, which puts crystalline ZnO's highest peak at 537.6 eV, the median of seven published spectra, which span 1.1 eV. Lines are Gaussians, 1 eV wide at half height, and there are no vibrations or excitations of a second electron. Everything is for 528 to 548 eV. The edge is where the cross-section first reaches 0.25 Mb, the mean energy is weighted by it, and a peak is a maximum that stands out by 3% of the highest. An initial-state shift is the depth of r²SCAN's 1s level with no hole, less the mean in the perfect cell. For that, the levels of the half of the atoms that lie furthest from the defect are aligned with the perfect cell's. The O is the hydroxyl's, or at a vacancy the one within 4 Å whose level the vacancy changes most, up or down. It's compared with the O at the same site of the perfect film. A film's spectrum would be the mean over all its O. In, Ga and Zn count as bonded to O within 2.65, 2.35 and 2.5 Å, and to H within 2.45, 2.2 and 2.25, and H to O within 1.3.", "film's_making": "The film is modelled by 7 cubic, periodic and stoichiometric cells of 156 atoms, with no surface and no hydrogen of their own. A learned potential cooled each from a melt, at 10 K/ps from 1,900 to 700 K, at no pressure. 1 more of this film's cells was dropped for beginning to crystallise. r²SCAN relaxed the cells to zero pressure, though a cube keeps a shear stress of about 1 GPa, and aged them: it put a vacancy (neutral, and +2) or a proton at each O, or a hydride beside each metal atom, relaxed, undid that and relaxed again, and kept any form that was over 0.04 eV lower with no O–O or metal–metal bond. A wider search can still find lower ones. A sputtered or ALD film isn't made so, and its structure may differ.", "known_errors": "At three sites in r²SCAN with a whole hole, a 3×3×3 mesh in place of the four k-points changed the cross-section by 1% on average, and moved the edge and peaks by at most 0.1 eV, though a faint peak can come or go. No larger cell was tried, and no second code has repeated a spectrum.", "lab_check": "Six measured peaks of crystalline β-Ga₂O₃, In₂O₃ and Mg(OH)₂ were compared with our nearest ones. On the scale that we had fixed beforehand, from the highest peaks of ZnO and MgO, r²SCAN's with a whole hole were 1.0 eV off on average, or 30% of the peaks' spacing, which misses our bar of 15%. That matched different peaks of MgO, so after seeing the spectra we set the scale here on ZnO alone. On it the miss is 0.5 eV (15%) with a whole hole in either functional, which is no fresh test. Half a hole does as well on the oxides, but gives no separate first peak in the hydroxide. The heights weren't checked, and we found no measured spectrum of a film like these or of a defect.", "series": "O K edges: oxygen vacancies in amorphous In–Zn oxide (In:Zn = 1:2)", "cell": {"name": "cell 6, site 146", "atoms_with_no_defect": "In24 Zn48 O84", "side_Å": 12.61, "film's_density_g/cm³": 6.17}, "charge": "0", "metals_about_the_vacant_site_in_the_perfect_film": "In2Zn2", "atoms_within_4_Å_of_the_defect_or_described_below,_by_their_numbers_in_this_cell,_xyz_in_Å": "the vacant site: 0.00 0.00 0.00; In 19: 1.23 1.15 -0.67; Zn 60: -1.11 0.34 -1.40; Zn 31: 0.71 -2.13 1.19; O 128: -2.49 0.95 -0.08; In 4: -2.10 -0.13 1.69; O 143: 1.50 2.27 1.14; O 92: -1.26 -2.02 1.77; O 136: 1.75 -0.91 2.32; O 115: -1.56 -1.46 -2.17; Zn 71: 0.24 -2.17 -2.15; O 103: 0.28 -3.06 -0.42; O 111: -0.89 0.88 3.07; O 75: 3.28 0.68 -0.03; In 14: 1.28 1.00 2.97; O 86: 1.89 1.38 -2.69; Zn 55: 3.39 -0.76 1.20; O 81: -1.44 0.99 -3.24; O 93: -0.41 3.66 -0.29; O 138: 2.20 -1.88 -2.42", "about_this_form": ["In r²SCAN this form's highest filled level lies 0.3 to 0.7 eV under the conduction edge. "], "O": "atom 128", "is": "the most changed O within 4 Å", "neighbours_(and_how_many_O_each_metal_has)": "Zn at 2.00 Å (3 O), Zn at 2.02 Å (4 O), In at 2.11 Å (4 O), In at 2.31 Å (6 O)", "from_the_defect_Å": 2.66, "in_the_perfect_film": "Zn at 1.97 Å (4 O), Zn at 1.99 Å (4 O), In at 2.11 Å (5 O), In at 2.23 Å (6 O)", "moved_from_there_Å": 0.16, "initial-state_shift_in_r²SCAN_eV": 0.62, "of_which_the_change_from_the_perfect_film_eV": 0.3, "absorption_in_the_perfect_film": {"cross-section_in_Mb_at_every_0.5_eV_from_528_eV": {"r²SCAN, whole hole": "0.00 0.00 0.00 0.00 0.00 0.01 0.05 0.14 0.31 0.57 0.81 0.92 0.86 0.87 0.94 0.91 0.79 0.67 0.68 0.76 0.75 0.67 0.63 0.64 0.62 0.53 0.43 0.35 0.33 0.34 0.36 0.38 0.40 0.44 0.45 0.44 0.39 0.33 0.29 0.28 0.30", "r²SCAN, half a hole": "0.00 0.00 0.00 0.00 0.01 0.04 0.09 0.20 0.37 0.61 0.81 0.84 0.86 0.96 1.04 1.00 0.88 0.82 0.87 0.92 0.89 0.81 0.81 0.86 0.80 0.67 0.51 0.44 0.43 0.44 0.44 0.47 0.52 0.54 0.52 0.48 0.42 0.37 0.34 0.34 0.35", "LAK, whole hole": "0.00 0.00 0.00 0.00 0.00 0.02 0.06 0.15 0.33 0.58 0.82 0.90 0.85 0.88 0.94 0.88 0.75 0.62 0.64 0.72 0.71 0.63 0.60 0.63 0.60 0.51 0.41 0.33 0.32 0.34 0.36 0.38 0.40 0.43 0.45 0.43 0.38 0.31 0.28 0.28 0.30"}, "peaks_in_eV_(and_Mb)": {"r²SCAN, whole hole": "533.5 (0.92), 535.1 (0.95), 537.7 (0.77), 544.9 (0.45)", "r²SCAN, half a hole": "535.1 (1.04), 537.5 (0.92), 539.5 (0.86), 544.4 (0.54)", "LAK, whole hole": "533.4 (0.90), 535.0 (0.94), 537.7 (0.73), 545.0 (0.45)"}, "edge_eV": {"r²SCAN, whole hole": 531.85, "r²SCAN, half a hole": 531.68, "LAK, whole hole": 531.8}, "mean_energy_eV": {"r²SCAN, whole hole": 538.46, "r²SCAN, half a hole": 538.62, "LAK, whole hole": 538.42}}, "absorption_with_the_defect": {"cross-section_in_Mb_at_every_0.5_eV_from_528_eV": {"r²SCAN, whole hole": "0.00 0.00 0.00 0.00 0.00 0.02 0.10 0.28 0.46 0.60 0.67 0.83 1.02 1.02 0.96 0.98 0.91 0.75 0.67 0.64 0.63 0.58 0.51 0.51 0.52 0.47 0.37 0.30 0.28 0.30 0.30 0.29 0.29 0.34 0.40 0.42 0.43 0.42 0.39 0.37 0.36", "r²SCAN, half a hole": "0.00 0.00 0.00 0.00 0.02 0.06 0.18 0.36 0.56 0.62 0.70 0.89 1.02 1.02 1.08 1.15 1.06 0.94 0.86 0.87 0.87 0.74 0.68 0.71 0.67 0.54 0.42 0.37 0.38 0.36 0.34 0.33 0.37 0.42 0.45 0.48 0.48 0.45 0.43 0.41 0.40", "LAK, whole hole": "0.00 0.00 0.00 0.00 0.00 0.03 0.13 0.30 0.47 0.59 0.67 0.84 1.01 1.00 0.96 0.96 0.85 0.69 0.63 0.61 0.60 0.55 0.48 0.49 0.51 0.45 0.36 0.29 0.28 0.29 0.29 0.28 0.29 0.33 0.39 0.42 0.43 0.40 0.38 0.36 0.36"}, "peaks_in_eV_(and_Mb)": {"r²SCAN, whole hole": "534.2 (1.05), 546.0 (0.43)", "r²SCAN, half a hole": "535.4 (1.15), 545.7 (0.48)", "LAK, whole hole": "534.2 (1.03), 539.9 (0.51), 545.8 (0.43)"}, "edge_eV": {"r²SCAN, whole hole": 531.43, "r²SCAN, half a hole": 531.22, "LAK, whole hole": 531.35}, "mean_energy_eV": {"r²SCAN, whole hole": 538.26, "r²SCAN, half a hole": 538.29, "LAK, whole hole": 538.21}}, "change_from_the_perfect_film_eV": {"edge": {"r²SCAN, whole hole": -0.42, "r²SCAN, half a hole": -0.46, "LAK, whole hole": -0.45}, "mean energy": {"r²SCAN, whole hole": -0.2, "r²SCAN, half a hole": -0.33, "LAK, whole hole": -0.2}}, "run_times": ["r²SCAN ground state, with core levels and field gradients, in VASP, 2 runs (155 to 156 atoms): 397 to 521 s each on 16 vCPUs (AMD EPYC).", "r²SCAN single point with a core hole, and its absorption at that density, in VASP, 2 runs (155 to 156 atoms): 1,636 to 1,689 s each on 16 vCPUs (AMD EPYC).", "r²SCAN single point with half a core hole, and its absorption at that density, in VASP, 2 runs (155 to 156 atoms): 1,340 to 1,675 s each on 16 vCPUs (AMD EPYC, Intel Xeon).", "LAK single point with a core hole, and its absorption at that density, in VASP, 2 runs (155 to 156 atoms): 1,593 to 2,078 s each on 16 vCPUs (Intel Xeon).", "LAK ground state, with core levels and field gradients, in VASP, 2 runs (155 to 156 atoms): 445 to 522 s each on 16 vCPUs (Intel Xeon)."]}